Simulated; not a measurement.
{"formula": "CoO", "space_group": "Fm-3m", "property": "the elastic constants, and the bulk, shear and Young's moduli, in a hybrid", "method": {"name": "small strains in a hybrid, starting from the crystal as relaxed in HSEsol", "program": "dft", "run_in": "HSEsol", "as_run": ["The DFT code strained the relaxed crystal in HSEsol. Its stresses aren't corrected for its coarse k-mesh, since r²SCAN may not hold this insulator's state."], "in_general": "The crystal is strained slightly along each independent direction, in the hybrid that relaxed it and its own magnetic order. Each cell's atoms are relaxed on a coarse k-mesh, and r²SCAN's change of stress on a fine one corrects for that, except in a magnetic or correlated insulator, or where a strain nearly closes r²SCAN's gap. The moduli are Hill's means at 0 K. The DFT code relaxes the crystal and each strained cell's atoms, and gives the stresses. Our own scripts combine them and fit the constants."}, "caution": "Some of these results are doubtful; see the notes after them.", "structure": {"cell": {"a": 4.202}, "sites": [["Co", "4a", 0, 0, 0], ["O", "4b", 0.5, 0.5, 0.5]], "relaxed_in": "HSEsol", "starting_structure": "a measured one from the Crystallography Open Database"}, "values": {"bulk_modulus_in_GPa": 211, "shear_modulus_in_GPa": 85, "Young's_modulus_in_GPa": 225}, "notes_on_the_results": {"notes": ["The DFT code strained the relaxed crystal in HSEsol. Its stresses aren't corrected for its coarse k-mesh, since r²SCAN may not hold this insulator's state.", "Elastic constants in GPa (atoms relaxed under strains of about 1%, averaged over magnetic domains): C₁₁ = 331, C₁₂ = 150, C₄₄ = 81.6.", "A polycrystal, by Hill's mean: bulk modulus 211 GPa, shear modulus 85.0 GPa, Young's modulus 225 GPa, Poisson's ratio 0.32."]}, "run_times": {"this_calculation": ["HSEsol relaxation in a fixed cell for the elastic constants, 5 runs (4 atoms, 256 k-points, spin-polarised, 1 step): 37 s to 2.4 min each on 16 vCPUs (AMD EPYC), summing to 6.9 min."]}}